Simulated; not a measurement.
{"material": "Pt₂Si on ZnSe(001)", "family": "semiconductors under one contact", "design": {"semiconductor": "ZnSe", "face": "(001)", "contact": "Pt2Si"}, "name": "Pt₂Si on ZnSe(001)", "semiconductor": "ZnSe", "semiconductor_face": "(001)", "contact": "Pt2Si", "contact_structure": "ThH₂ type", "contact_space_group": "I4/mmm", "spin": "none, so any magnetic order is left out", "terminating_element": null, "segregated_element": null, "method": "Periodic cells of alternating semiconductor and contact, each with two interfaces and its own orientation of the contact, which takes the strain. The learned potential PET-MAD chose each cell's endings and arrangement. Our DFT code then relaxed all but the semiconductor's middle in r²SCAN (PAW, 480 eV). A barrier joins r²SCAN's Fermi level to the bulk's HSE06 band edges through the electrostatic potential in that middle, with spin–orbit coupling in the valence edge. It and the interface energy are means of the cell's two interfaces. The interface energy is against the bulk semiconductor and the strained contact, whose strain energy is the learned potential's, at the chemical potentials given, which are in the middle of any range that is left free, and against the pure element for any added atoms. That with no reservoir has each cell at the potentials that favour it least, of those that the two crystals allow. A relaxation has settled once its forces are under 0.12 eV/Å and the next step promises under 0.03 eV, or once they are under 0.35 eV/Å and two steps have gained under 0.03 eV.", "check_against_measurements": {"summary": "The calculated electron barriers were compared with 84 published values, for cleanly laid metals and a few silicides on 16 semiconductors, and their difference between two semiconductors under one contact was 0.42 eV off (root mean square), or 0.38 eV without two partly finished cases. Diamond, SiC, GaN and ZnO were then set aside, as their barriers had been 0.6 to 1.2 eV off in separate checks of changing the contact, and on the other eleven it was 0.30 eV off, against 0.58 eV for predicting none, with barriers that were 0.16 eV too low on average, and nearly 0.4 eV on ZnS, ZnTe and CdTe. The difference between two contacts on one III–V crystal was worse than predicting none, and so was that between two nitrides or other such compounds on Si or Ge. On Ge, counting a later comparison, six of the seven contacts that were calculated under 0.35 eV measure 0.49 to 0.60. The ordered alloys, InAs, GaSb, AlSb, AlP, BP, BAs, BeTe, CdSe, the polar faces of CdS, compound contacts on any of these but Si and Ge, hole barriers, interface energies and the effect of changing the face are unchecked.", "properties": {"electron barrier": {"bar": "missed, with an error in a change of 0.42 eV, against a bar of 0.40 and 1.50 for predicting no change, once two partly finished cases are counted", "least_change_taken_as_resolved": "0.45 eV"}}, "failed": {"a barrier's change between two contacts on one III–V crystal": "an error in a change of 0.22 eV, against a bar of 0.40 and 0.17 for predicting no change", "a barrier's change between two nitrides or other such compounds on Si or Ge": "an error in a change of 0.36 eV, against a bar of 0.40 and 0.26 for predicting no change"}}, "notes": ["every interface is clean and at 0 K; the search lets the outer 3 to 4 Å of each crystal mix, which for a reactive metal can take up most or all of the contact, as that may be only 11 Å thick", "the search is short and can miss the lowest arrangement, and the barriers have no image lowering or band bending", "the k-mesh is shifted to leave out the zone's centre, so states at a band's very edge aren't sampled; a negative barrier means that the Fermi level lies in the band, and its size is rough", "VASP supplied the band edges' small steps from the k-mesh to the true extrema, and the spin–orbit shift"], "caution": "Some of these results are doubtful; see the notes after them.", "electron_barrier_eV": 0.86, "hole_barrier_eV": 1.43, "hse06_band_gap_eV": 2.29, "interface_energy_J_per_m2": 0.92, "interface_energy_with_no_reservoir_J_per_m2": 1.92, "values_are": "means over the cells", "cells_without_a_result": 0, "barrier_standard_error_eV": 0.1, "barrier_standard_error_is": "from the 0.14 eV by which such a contact's cells usually scatter", "chemical_potentials_against_the_elements_eV": {"Zn": -0.85, "Se": -0.85, "Pt": -0.58, "Si": -1.16}, "cells": [{"contact_face": "(110)", "contact_strains_percent": [1.6, -4.9], "area_angstrom2": 64.2, "formula": "Pt32Se36Si20Zn32", "electron_barrier_eV": 0.86, "hole_barrier_eV": 1.43, "interface_energy_J_per_m2": 0.92, "k_mesh": [4, 4, 1], "largest_force_eV_per_angstrom": 0.046, "relaxation_settled": true, "thickest_mixed_layer_angstrom": 0.0, "contact_atoms": 52, "contact_atoms_over_3.6_angstrom_from_the_semiconductors": 44, "structure_from_the_learned_potential": {"lattice_angstrom": [[8.015, 0.0, 0.0], [0.0, 8.015, 0.0], [4.006, -3.996, 38.41]], "species": ["Si", "Si", "Si", "Si", "Pt", "Pt", "Pt", "Pt", "Pt", "Pt", "Pt", "Pt", "Si", "Si", "Si", "Si", "Se", "Se", "Se", "Se", "Zn", "Zn", "Zn", "Zn", "Se", "Se", "Se", "Se", "Zn", "Zn", "Zn", "Zn", "Se", "Se", "Se", "Se", "Zn", "Zn", "Zn", "Zn", "Se", "Se", "Se", "Se", "Zn", "Zn", "Zn", "Zn", "Se", "Se", "Se", "Se", "Zn", "Zn", "Zn", "Zn", "Se", "Se", "Se", "Se", "Zn", "Zn", "Zn", "Zn", "Se", "Se", "Se", "Se", "Zn", "Zn", "Zn", "Zn", "Se", "Se", "Se", "Se", "Zn", "Zn", "Zn", "Zn", "Se", "Se", "Se", "Se", "Si", "Si", "Si", "Si", "Pt", "Pt", "Pt", "Pt", "Pt", "Pt", "Pt", "Pt", "Si", "Si", "Si", "Si", "Pt", "Pt", "Pt", "Pt", "Pt", "Pt", "Pt", "Pt", "Si", "Si", "Si", "Si", "Pt", "Pt", "Pt", "Pt", "Pt", "Pt", "Pt", "Pt"], "cartesian_positions_angstrom": [[6.012, 4.013, -16.29], [6.012, 0.005, -16.29], [2.005, 0.005, -16.29], [2.005, 4.013, -16.29], [0.0, 4.002, -14.808], [4.008, 4.018, -14.809], [0.0, 8.01, -14.808], [4.008, 0.011, -14.809], [6.01, 2.006, -14.782], [6.01, 6.013, -14.782], [2.003, 6.013, -14.782], [2.003, 2.006, -14.782], [-0.0, 2.007, -13.473], [4.007, 6.016, -13.474], [-0.0, 6.015, -13.473], [4.007, 2.009, -13.474], [-0.0, 1.549, -11.255], [-0.0, 5.556, -11.255], [4.005, 6.48, -11.256], [4.005, 2.472, -11.255], [6.007, 2.004, -9.948], [6.007, 6.011, -9.948], [2.003, 6.01, -9.945], [2.003, 2.002, -9.945], [6.012, 8.016, -8.509], [6.012, 4.009, -8.509], [2.005, 4.007, -8.507], [2.005, 8.014, -8.507], [0.001, 0.015, -7.082], [4.01, 3.995, -7.082], [4.01, 8.002, -7.082], [0.001, 4.022, -7.082], [4.007, 5.999, -5.671], [4.007, 1.992, -5.671], [-0.0, 6.024, -5.671], [-0.0, 2.017, -5.671], [6.011, 2.004, -4.25], [6.011, 6.011, -4.25], [2.004, 2.004, -4.25], [2.004, 6.011, -4.25], [6.011, 4.007, -2.834], [6.011, 8.014, -2.834], [2.004, 4.007, -2.834], [2.004, 8.014, -2.834], [0.0, 8.014, -1.417], [0.0, 4.007, -1.417], [4.007, 8.014, -1.417], [4.007, 4.007, -1.417], [0.0, 2.004, 0.0], [0.0, 6.011, 0.0], [4.007, 2.004, 0.0], [4.007, 6.011, 0.0], [2.004, 6.011, 1.417], [2.004, 2.004, 1.417], [6.011, 6.011, 1.417], [6.011, 2.004, 1.417], [2.004, 8.014, 2.834], [2.004, 4.007, 2.834], [6.011, 8.014, 2.834], [6.011, 4.007, 2.834], [4.007, 4.007, 4.25], [4.007, 8.014, 4.25], [0.0, 4.007, 4.25], [0.0, 0.0, 4.25], [4.019, 6.01, 5.671], [3.994, 2.004, 5.671], [0.011, 6.01, 5.671], [-0.014, 2.004, 5.671], [1.99, 2.003, 7.081], [5.997, 2.003, 7.081], [6.023, 6.009, 7.081], [2.016, 6.009, 7.081], [1.996, -0.002, 8.506], [6.004, -0.002, 8.506], [6.013, 4.006, 8.508], [2.006, 4.006, 8.508], [8.006, -0.001, 9.942], [3.998, -0.001, 9.942], [0.004, 4.003, 9.944], [4.011, 4.003, 9.945], [7.565, 6.007, 11.253], [3.558, 6.007, 11.253], [4.46, 1.999, 11.254], [0.453, 1.999, 11.254], [0.003, 6.022, 13.47], [4.01, 6.022, 13.47], [4.013, 2.015, 13.471], [0.006, 2.015, 13.471], [4.01, 4.019, 14.779], [0.002, 4.019, 14.779], [0.003, 0.012, 14.78], [4.01, 0.012, 14.78], [1.999, 6.023, 14.809], [6.006, 6.023, 14.809], [2.015, 2.016, 14.81], [6.022, 2.016, 14.81], [6.013, 0.016, 16.288], [2.005, 0.016, 16.288], [6.013, 4.024, 16.288], [2.006, 4.024, 16.288], [6.011, 6.026, 17.756], [6.01, 2.019, 17.755], [2.004, 6.026, 17.756], [2.003, 2.019, 17.755], [0.001, 4.023, 17.745], [0.001, 0.016, 17.745], [4.008, 4.023, 17.745], [4.008, 0.015, 17.745], [4.009, 6.028, 19.204], [4.008, 2.021, 19.203], [0.001, 6.028, 19.204], [0.001, 2.021, 19.203], [4.007, 0.016, 20.651], [4.007, 4.023, 20.651], [0.0, 0.015, 20.65], [0.0, 4.022, 20.65], [6.011, 6.027, 20.663], [6.011, 2.02, 20.662], [2.004, 6.027, 20.662], [2.004, 2.02, 20.662]]}, "structure_relaxed_in_r2scan": {"lattice_angstrom": [[8.015, 0.0, 0.0], [0.0, 8.015, 0.0], [4.009, -3.996, 38.317]], "species": ["Si", "Si", "Si", "Si", "Pt", "Pt", "Pt", "Pt", "Pt", "Pt", "Pt", "Pt", "Si", "Si", "Si", "Si", "Se", "Se", "Se", "Se", "Zn", "Zn", "Zn", "Zn", "Se", "Se", "Se", "Se", "Zn", "Zn", "Zn", "Zn", "Se", "Se", "Se", "Se", "Zn", "Zn", "Zn", "Zn", "Se", "Se", "Se", "Se", "Zn", "Zn", "Zn", "Zn", "Se", "Se", "Se", "Se", "Zn", "Zn", "Zn", "Zn", "Se", "Se", "Se", "Se", "Zn", "Zn", "Zn", "Zn", "Se", "Se", "Se", "Se", "Zn", "Zn", "Zn", "Zn", "Se", "Se", "Se", "Se", "Zn", "Zn", "Zn", "Zn", "Se", "Se", "Se", "Se", "Si", "Si", "Si", "Si", "Pt", "Pt", "Pt", "Pt", "Pt", "Pt", "Pt", "Pt", "Si", "Si", "Si", "Si", "Pt", "Pt", "Pt", "Pt", "Pt", "Pt", "Pt", "Pt", "Si", "Si", "Si", "Si", "Pt", "Pt", "Pt", "Pt", "Pt", "Pt", "Pt", "Pt"], "cartesian_positions_angstrom": [[6.011, 4.01, -16.266], [6.011, 0.003, -16.266], [2.003, 0.003, -16.266], [2.003, 4.01, -16.266], [0.0, 3.999, -14.802], [4.007, 4.021, -14.802], [0.0, 8.006, -14.802], [4.008, 0.014, -14.802], [6.012, 2.007, -14.777], [6.011, 6.014, -14.778], [2.004, 6.014, -14.777], [2.004, 2.007, -14.777], [0.001, 2.002, -13.475], [4.008, 6.018, -13.476], [0.001, 6.01, -13.476], [4.008, 2.01, -13.476], [-0.0, 1.522, -11.262], [0.0, 5.529, -11.262], [4.007, 6.499, -11.262], [4.007, 2.492, -11.262], [6.01, 2.005, -9.958], [6.01, 6.012, -9.958], [2.004, 6.011, -9.958], [2.004, 2.004, -9.958], [6.011, 8.016, -8.51], [6.011, 4.008, -8.51], [2.004, 4.008, -8.51], [2.004, 8.015, -8.51], [0.0, 0.014, -7.09], [4.008, 3.995, -7.09], [4.008, 8.002, -7.09], [0.0, 4.021, -7.09], [4.007, 6.001, -5.669], [4.007, 1.994, -5.669], [-0.0, 6.022, -5.669], [-0.0, 2.015, -5.669], [6.011, 2.004, -4.25], [6.011, 6.011, -4.25], [2.004, 2.004, -4.25], [2.004, 6.011, -4.25], [6.011, 4.007, -2.834], [6.011, 8.014, -2.834], [2.004, 4.007, -2.834], [2.004, 8.014, -2.834], [0.0, 8.014, -1.417], [0.0, 4.007, -1.417], [4.007, 8.014, -1.417], [4.007, 4.007, -1.417], [0.0, 2.004, 0.0], [0.0, 6.011, 0.0], [4.007, 2.004, 0.0], [4.007, 6.011, 0.0], [2.004, 6.011, 1.417], [2.004, 2.004, 1.417], [6.011, 6.011, 1.417], [6.011, 2.004, 1.417], [2.004, 8.014, 2.834], [2.004, 4.007, 2.834], [6.011, 8.014, 2.834], [6.011, 4.007, 2.834], [4.007, 4.007, 4.25], [4.007, 8.014, 4.25], [0.0, 4.007, 4.25], [0.0, 0.0, 4.25], [4.017, 6.011, 5.672], [3.996, 2.004, 5.672], [0.01, 6.011, 5.672], [-0.011, 2.004, 5.672], [1.991, 2.005, 7.094], [5.998, 2.005, 7.094], [6.023, 6.012, 7.094], [2.016, 6.012, 7.094], [2.001, 0.002, 8.517], [6.008, 0.002, 8.517], [6.012, 4.009, 8.517], [2.005, 4.009, 8.517], [8.011, 0.002, 9.967], [4.004, 0.002, 9.967], [0.002, 4.01, 9.967], [4.009, 4.009, 9.967], [7.536, 6.014, 11.275], [3.528, 6.013, 11.275], [4.486, 2.006, 11.275], [0.479, 2.006, 11.275], [-0.003, 6.021, 13.492], [4.004, 6.021, 13.492], [4.013, 2.014, 13.492], [0.005, 2.014, 13.492], [4.008, 4.018, 14.795], [0.001, 4.018, 14.795], [0.001, 0.011, 14.795], [4.008, 0.011, 14.795], [1.994, 6.022, 14.82], [6.001, 6.022, 14.82], [2.015, 2.015, 14.82], [6.022, 2.015, 14.82], [6.012, 0.012, 16.286], [2.005, 0.012, 16.286], [6.012, 4.019, 16.286], [2.005, 4.019, 16.286], [6.012, 6.024, 17.739], [6.013, 2.016, 17.74], [2.005, 6.024, 17.739], [2.005, 2.016, 17.74], [0.002, 4.02, 17.723], [0.001, 0.013, 17.723], [4.009, 4.02, 17.723], [4.009, 0.013, 17.723], [4.008, 6.024, 19.17], [4.008, 2.017, 19.17], [0.001, 6.024, 19.17], [0.001, 2.017, 19.17], [4.008, 0.013, 20.601], [4.008, 4.02, 20.601], [0.001, 0.014, 20.601], [0.001, 4.021, 20.601], [6.012, 6.024, 20.617], [6.012, 2.017, 20.617], [2.005, 6.024, 20.617], [2.005, 2.017, 20.617]]}}, {"contact_face": "(001)", "contact_strains_percent": [1.6, 1.6], "area_angstrom2": 64.2, "formula": "Pt32Se36Si20Zn32", "electron_barrier_eV": 0.86, "hole_barrier_eV": 1.43, "interface_energy_J_per_m2": 0.92, "k_mesh": [4, 4, 1], "largest_force_eV_per_angstrom": 0.045, "relaxation_settled": true, "thickest_mixed_layer_angstrom": 0.0, "contact_atoms": 52, "contact_atoms_over_3.6_angstrom_from_the_semiconductors": 44, "structure_from_the_learned_potential": {"lattice_angstrom": [[8.015, 0.0, 0.0], [0.0, 8.015, 0.0], [-0.007, 0.011, 38.404]], "species": ["Si", "Si", "Si", "Si", "Pt", "Pt", "Pt", "Pt", "Pt", "Pt", "Pt", "Pt", "Si", "Si", "Si", "Si", "Se", "Se", "Se", "Se", "Zn", "Zn", "Zn", "Zn", "Se", "Se", "Se", "Se", "Zn", "Zn", "Zn", "Zn", "Se", "Se", "Se", "Se", "Zn", "Zn", "Zn", "Zn", "Se", "Se", "Se", "Se", "Zn", "Zn", "Zn", "Zn", "Se", "Se", "Se", "Se", "Zn", "Zn", "Zn", "Zn", "Se", "Se", "Se", "Se", "Zn", "Zn", "Zn", "Zn", "Se", "Se", "Se", "Se", "Zn", "Zn", "Zn", "Zn", "Se", "Se", "Se", "Se", "Zn", "Zn", "Zn", "Zn", "Se", "Se", "Se", "Se", "Si", "Si", "Si", "Si", "Pt", "Pt", "Pt", "Pt", "Pt", "Pt", "Pt", "Pt", "Si", "Si", "Si", "Si", "Pt", "Pt", "Pt", "Pt", "Pt", "Pt", "Pt", "Pt", "Si", "Si", "Si", "Si", "Pt", "Pt", "Pt", "Pt", "Pt", "Pt", "Pt", "Pt"], "cartesian_positions_angstrom": [[2.005, 4.013, -16.291], [6.012, 0.005, -16.29], [6.012, 4.012, -16.29], [2.005, 0.005, -16.29], [4.007, 4.002, -14.808], [4.007, 8.01, -14.808], [0.0, 0.011, -14.809], [0.0, 4.018, -14.809], [2.002, 6.013, -14.782], [6.01, 6.013, -14.782], [6.01, 2.006, -14.782], [2.003, 2.006, -14.782], [-0.0, 2.009, -13.474], [-0.0, 6.016, -13.474], [4.007, 2.007, -13.474], [4.007, 6.014, -13.474], [4.007, 5.556, -11.255], [4.006, 1.548, -11.255], [-0.003, 2.472, -11.255], [-0.003, 6.48, -11.255], [1.999, 6.011, -9.948], [6.01, 2.003, -9.945], [1.999, 2.004, -9.948], [6.01, 6.01, -9.945], [2.005, 4.008, -8.509], [6.012, 8.014, -8.507], [2.005, 8.016, -8.509], [6.012, 4.007, -8.507], [4.008, 0.015, -7.082], [8.017, 8.002, -7.082], [4.009, 4.022, -7.082], [0.002, 3.995, -7.082], [4.007, 6.024, -5.671], [4.007, 2.017, -5.671], [-0.0, 5.999, -5.671], [-0.0, 1.992, -5.671], [6.011, 2.004, -4.25], [6.011, 6.011, -4.25], [2.004, 2.004, -4.25], [2.004, 6.011, -4.25], [6.011, 4.007, -2.834], [6.011, 8.014, -2.834], [2.004, 4.007, -2.834], [2.004, 8.014, -2.834], [0.0, 8.014, -1.417], [0.0, 4.007, -1.417], [4.007, 8.014, -1.417], [4.007, 4.007, -1.417], [0.0, 2.004, 0.0], [0.0, 6.011, 0.0], [4.007, 2.004, 0.0], [4.007, 6.011, 0.0], [2.004, 6.011, 1.417], [2.004, 2.004, 1.417], [6.011, 6.011, 1.417], [6.011, 2.004, 1.417], [2.004, 8.014, 2.834], [2.004, 4.007, 2.834], [6.011, 8.014, 2.834], [6.011, 4.007, 2.834], [4.007, 4.007, 4.25], [4.007, 8.014, 4.25], [0.0, 4.007, 4.25], [0.0, 0.0, 4.25], [4.013, 6.011, 5.672], [4.013, 2.003, 5.672], [0.006, 6.011, 5.671], [0.006, 2.003, 5.671], [6.021, 2.002, 7.081], [6.021, 6.009, 7.082], [2.014, 2.002, 7.082], [2.014, 6.009, 7.082], [1.951, 8.012, 8.507], [5.956, 8.012, 8.506], [5.956, 4.005, 8.506], [1.95, 4.005, 8.506], [7.912, 8.012, 9.946], [3.906, 8.012, 9.948], [7.912, 4.005, 9.946], [3.906, 4.005, 9.948], [0.388, 6.009, 11.238], [4.396, 2.002, 11.24], [0.387, 2.003, 11.238], [4.396, 6.01, 11.24], [0.005, 6.023, 13.465], [4.012, 2.016, 13.465], [4.012, 6.023, 13.465], [0.005, 2.016, 13.465], [0.009, 0.013, 14.775], [4.016, 0.013, 14.774], [0.009, 4.02, 14.774], [4.016, 4.02, 14.774], [2.017, 2.016, 14.803], [6.024, 2.016, 14.802], [6.024, 6.024, 14.802], [2.017, 6.024, 14.803], [6.008, 4.024, 16.282], [6.008, 0.016, 16.282], [2.001, 4.024, 16.282], [2.001, 0.016, 16.282], [6.004, 2.019, 17.749], [6.004, 6.026, 17.749], [1.997, 2.019, 17.749], [1.997, 6.026, 17.749], [-0.005, 4.023, 17.739], [-0.005, 0.016, 17.739], [4.002, 4.023, 17.739], [4.002, 0.016, 17.739], [4.002, 6.028, 19.197], [4.002, 2.021, 19.197], [-0.005, 6.028, 19.197], [-0.005, 2.021, 19.197], [4.001, 4.023, 20.644], [4.001, 0.016, 20.644], [-0.006, 4.023, 20.644], [-0.006, 0.015, 20.644], [6.005, 6.027, 20.656], [6.005, 2.02, 20.656], [1.998, 6.027, 20.656], [1.998, 2.02, 20.656]]}, "structure_relaxed_in_r2scan": {"lattice_angstrom": [[8.015, 0.0, 0.0], [0.0, 8.015, 0.0], [-0.001, 0.011, 38.312]], "species": ["Si", "Si", "Si", "Si", "Pt", "Pt", "Pt", "Pt", "Pt", "Pt", "Pt", "Pt", "Si", "Si", "Si", "Si", "Se", "Se", "Se", "Se", "Zn", "Zn", "Zn", "Zn", "Se", "Se", "Se", "Se", "Zn", "Zn", "Zn", "Zn", "Se", "Se", "Se", "Se", "Zn", "Zn", "Zn", "Zn", "Se", "Se", "Se", "Se", "Zn", "Zn", "Zn", "Zn", "Se", "Se", "Se", "Se", "Zn", "Zn", "Zn", "Zn", "Se", "Se", "Se", "Se", "Zn", "Zn", "Zn", "Zn", "Se", "Se", "Se", "Se", "Zn", "Zn", "Zn", "Zn", "Se", "Se", "Se", "Se", "Zn", "Zn", "Zn", "Zn", "Se", "Se", "Se", "Se", "Si", "Si", "Si", "Si", "Pt", "Pt", "Pt", "Pt", "Pt", "Pt", "Pt", "Pt", "Si", "Si", "Si", "Si", "Pt", "Pt", "Pt", "Pt", "Pt", "Pt", "Pt", "Pt", "Si", "Si", "Si", "Si", "Pt", "Pt", "Pt", "Pt", "Pt", "Pt", "Pt", "Pt"], "cartesian_positions_angstrom": [[2.001, 4.01, -16.266], [6.008, 0.003, -16.266], [6.008, 4.01, -16.266], [2.001, 0.002, -16.266], [4.006, 3.999, -14.802], [4.006, 8.006, -14.802], [-0.001, 0.014, -14.802], [-0.001, 4.021, -14.802], [2.003, 6.014, -14.778], [6.011, 6.014, -14.777], [6.011, 2.006, -14.777], [2.003, 2.006, -14.778], [-0.0, 2.01, -13.476], [-0.0, 6.018, -13.476], [4.007, 2.002, -13.476], [4.007, 6.01, -13.476], [4.008, 5.529, -11.262], [4.008, 1.522, -11.262], [0.0, 2.491, -11.262], [0.0, 6.499, -11.262], [2.003, 6.012, -9.958], [6.012, 2.004, -9.958], [2.003, 2.004, -9.958], [6.012, 6.012, -9.958], [2.004, 4.008, -8.51], [6.012, 8.015, -8.51], [2.004, 8.015, -8.51], [6.012, 4.008, -8.51], [4.008, 0.014, -7.09], [8.015, 8.002, -7.09], [4.008, 4.021, -7.09], [0.001, 3.995, -7.09], [4.007, 6.022, -5.669], [4.007, 2.015, -5.669], [0.0, 6.001, -5.669], [0.0, 1.994, -5.669], [6.011, 2.004, -4.25], [6.011, 6.011, -4.25], [2.004, 2.004, -4.25], [2.004, 6.011, -4.25], [6.011, 4.007, -2.834], [6.011, 8.014, -2.834], [2.004, 4.007, -2.834], [2.004, 8.014, -2.834], [0.0, 8.014, -1.417], [0.0, 4.007, -1.417], [4.007, 8.014, -1.417], [4.007, 4.007, -1.417], [0.0, 2.004, 0.0], [0.0, 6.011, 0.0], [4.007, 2.004, 0.0], [4.007, 6.011, 0.0], [2.004, 6.011, 1.417], [2.004, 2.004, 1.417], [6.011, 6.011, 1.417], [6.011, 2.004, 1.417], [2.004, 8.014, 2.834], [2.004, 4.007, 2.834], [6.011, 8.014, 2.834], [6.011, 4.007, 2.834], [4.007, 4.007, 4.25], [4.007, 8.014, 4.25], [0.0, 4.007, 4.25], [0.0, 0.0, 4.25], [4.011, 6.011, 5.671], [4.011, 2.004, 5.671], [0.004, 6.011, 5.671], [0.004, 2.004, 5.671], [6.019, 2.005, 7.094], [6.019, 6.012, 7.094], [2.012, 2.005, 7.094], [2.012, 6.012, 7.094], [1.956, 8.016, 8.516], [5.963, 8.016, 8.516], [5.963, 4.009, 8.516], [1.956, 4.009, 8.516], [7.915, 8.017, 9.967], [3.908, 8.017, 9.967], [7.915, 4.01, 9.967], [3.908, 4.01, 9.967], [0.404, 6.015, 11.26], [4.411, 2.007, 11.26], [0.404, 2.007, 11.26], [4.411, 6.014, 11.26], [-0.003, 6.022, 13.487], [4.004, 2.014, 13.487], [4.004, 6.022, 13.487], [-0.003, 2.014, 13.487], [0.0, 0.011, 14.79], [4.008, 0.011, 14.79], [0.0, 4.018, 14.79], [4.008, 4.019, 14.79], [2.008, 2.015, 14.814], [6.016, 2.015, 14.814], [6.016, 6.023, 14.814], [2.008, 6.023, 14.814], [6.006, 4.02, 16.281], [6.006, 0.012, 16.281], [1.999, 4.02, 16.281], [1.999, 0.012, 16.281], [6.007, 2.017, 17.734], [6.007, 6.024, 17.734], [2.0, 2.017, 17.734], [2.0, 6.024, 17.734], [-0.005, 4.02, 17.719], [-0.005, 0.013, 17.718], [4.002, 4.021, 17.718], [4.002, 0.013, 17.719], [4.004, 6.024, 19.165], [4.004, 2.017, 19.165], [-0.004, 6.024, 19.165], [-0.004, 2.017, 19.165], [4.003, 4.021, 20.596], [4.003, 0.014, 20.596], [-0.004, 4.021, 20.596], [-0.004, 0.014, 20.596], [6.007, 6.025, 20.612], [6.007, 2.018, 20.612], [2.0, 6.025, 20.612], [2.0, 2.018, 20.612]]}}], "notes_on_the_results": {"notes": ["in cells 1 and 2 the two interfaces together are rich in the semiconductor's anions, as the search could choose among a face's endings and add atoms; a real contact with fewer to draw on could have another barrier", "the search could add or remove atoms at the chemical potentials given, as if from a reservoir, and the interface energy includes what that gained; had the two crystals been their only source, with pure elements left over, the same cells would give 1.92 J/m², or less if those elements reacted in turn", "the learned potential has this contact's own cell up to 4% from r²SCAN's, so its choice of cells, and the strain energy that the interface energy rests on, are less sure", "the calculated gap is 0.2 to 0.4 eV narrower than the measured one"]}, "run_times": ["structure search with the learned potential PET-MAD, 6 runs (120 to 174 atoms): 667 to 1,026 s each on 16 vCPUs (AMD EPYC).", "r²SCAN relaxation in our DFT code, 2 runs (120 atoms): 215 to 464 s each on 16 vCPUs (Intel Xeon).", "r²SCAN single point in our DFT code (120 atoms): 594 s on 16 vCPUs (AMD EPYC).", "r²SCAN single point in our DFT code (120 atoms): 160 s on 16 vCPUs (AMD EPYC)."]}